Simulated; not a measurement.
{"formula": "Mg2NF", "space_group": "I4_1/amd", "property": "orbital make-up of the electronic states", "method": {"name": "r²SCAN, with Löwdin's projections of the states", "program": "our DFT code", "known_error": "In our tests on 61 crystals, our DFT code and VASP agreed within 0.05 eV on a centre and 1 point on a share nine times in ten, but another choice of orbitals often changes a share by 10 to 60% of itself, and typically moves a centre by 0.1 eV, or by 0.3 for an early metal's d and 0.7 for a metal's p."}, "notes": ["Our DFT code projects the states on free atoms' orbitals, made orthogonal by Löwdin's method, and our own script averages over energy, so counts and shares are approximate.", "A shell's centre is the mean energy of the middle 80% of its filled states, over all its element's atoms, and its marks are the means around their 10% and 90% points. Its count includes its share of the bonds, so a formally empty shell has one too.", "What a shell has below the lowest energy that is counted, as in the 2s bands of N, O and F, is left out, so its count can be short.", "Energies are from the valence-band top, and states are counted down to −12 eV. A shell may have gaps between its marks, so its centre is a mean and needn't be a level. Weight in a distant band can pull a mark far out, and the centre too.", "The shares of the highest filled and the lowest empty state are means over any states that are degenerate with them. Those within 0.3 eV can differ, since a flatter band nearby can outweigh that state.", "The remaining notes are on the crystal's structure and ground state.", "The gap in r²SCAN is typically 20 to 30% too narrow, by our tests."], "caution": "Some of these results are doubtful; see the notes after them.", "values": {"filled_shells": {"N 2p": {"electrons_per_atom": 5.1, "centre_eV": -1.32, "lower_mark_eV": -2.6, "upper_mark_eV": -0.4}, "F 2p": {"electrons_per_atom": 5.8, "centre_eV": -6.52, "lower_mark_eV": -7.0, "upper_mark_eV": -5.4}}, "shares_within_0.3_eV_of_the_valence_band_top_percent": {"N 2p": 94, "F 2p": 1, "the rest": 6}, "shares_within_0.3_eV_of_the_conduction_band_bottom_percent": {"N 2p": 4, "F 2p": 1, "the rest": 96}, "shares_of_the_highest_filled_state_percent": {"N 2p": 95, "the rest": 4}, "shares_of_the_lowest_empty_state_percent": {"the rest": 100}}, "structure": {"origin_choice": 2, "cell": {"a": 4.173, "c": 10.052}, "sites": [["Mg", "8e", 0, 0.25, 0.0874], ["N", "4a", 0, 0.75, 0.125], ["F", "4b", 0, 0.25, 0.375]], "relaxed_in": "r²SCAN", "starting_structure": "a calculated one from the Materials Project"}, "ground_state": {"method": "r²SCAN", "program": "our DFT code", "energy_above_hull_meV_per_atom": 4, "magnetic_order": "none"}, "notes_on_the_results": {"notes": ["The rest of the states lies in shells that aren't named, such as most elements' outer s, or in no orbital, as between the atoms. At the conduction-band bottom it is so large that the named shells are a poor description. Most metals' empty p shells aren't projected on, so their neighbours' counts and shares take in part of that weight."]}, "run_times": {"this_property": ["Our DFT code, r²SCAN single point with density of states (8 atoms, 7×7×7 k-mesh, 15×15×15 k-mesh for the density of states): 4 s on 16 vCPUs (AMD EPYC)."]}}